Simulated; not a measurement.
{"formula": "MgZn7O8", "space_group": "P3m1", "property": "point defect", "of": {"defect": "Mg on Zn's site", "site": ["Zn", "1b", "1/3", "2/3", 0.4987]}, "method": {"name": "r²SCAN supercell at one k-point, searched from several starting structures in PBEsol, corrected for its size, and set against HSE06's band edges", "program": "VASP 6.6.1, with our DFT code for the band edges and the permittivity, and pydefect 0.10.1 for the correction", "known_error": "This sort of defect wasn't checked systematically, but donors' levels deeper than 0.1 eV were 0.4 eV from measured ones on average, and anion vacancies' 0.6 eV; formation energies were 0.5 eV off for Schottky and Frenkel pairs, nearly all in halides, and a like calculation of neutral oxygen vacancies was 0.8 eV off."}, "notes": ["O₂ is taken as no richer than at 1000 K and 1 bar, and all else is at 0 K.", "An electron that might trap itself beside it wasn't sought. Only the nearest neighbours are listed, so longer bonds may be left out. HSE06 often makes so wide a gap too narrow, by a few tenths of an eV or, in the widest, by over 2 eV, so levels may lie further from one edge or both than is given, and one just inside the true gap may be missed. The edges' error also passes into the formation energies of charged states, and of those with a shallow or localised carrier.", "The remaining notes are on the crystal's structure and ground state.", "The gap of an oxide of Zn, Cd, In or tetravalent Sn in r²SCAN is often half the real one."], "caution": "Some of these results are doubtful; see the notes after them.", "structure": {"cell": {"a": 6.478, "c": 5.199}, "sites": [["Mg", "1a", 0, 0, 0], ["Zn", "1b", "1/3", "2/3", 0.4987], ["Zn", "3d", 0.5007, 0.4993, 0.998], ["Zn", "3d", 0.8332, 0.1668, 0.5005], ["O", "1a", 0, 0, 0.3792], ["O", "1b", "1/3", "2/3", 0.8799], ["O", "3d", 0.5001, 0.4999, 0.3796], ["O", "3d", 0.8342, 0.1658, 0.8809]], "relaxed_in": "r²SCAN", "starting_structure": "a calculated one from the Materials Project"}, "values": {"host_band_gap_eV": 2.82, "stable_charges": [0], "transition_levels": [], "formation_energy_with_fermi_level_at_valence_band_top_eV": {"0": 0.1}, "formation_energy_with_fermi_level_in_mid_gap_eV": 0.1, "growth_for_these_energies": {"favours_the_defect": "most", "chemical_potentials_from_elements_at_0_K_eV": {"Mg": -4.85, "Zn": -2.17}, "in_equilibrium_with": ["the phases into which the crystal would decompose, in its place", "solid MgO from the Materials Project"]}}, "ground_state": {"method": "r²SCAN", "program": "our DFT code", "energy_above_hull_meV_per_atom": 12, "magnetic_order": "none"}, "notes_on_the_results": {"notes": ["Charges from +2 to −2 were calculated, in a supercell of 96 atoms whose images lie 10.4 Å apart. There, at one mean-value k-point, away from Γ, VASP relaxed 17 defect structures with PBEsol, and then, with r²SCAN, the best at each charge that the defect held. A relaxation stops, often at its first step in the second functional, once it is predicted to gain under 4 meV more in the first or 8 meV in the second, and that gain is counted. One that runs out of steps may have up to 50 meV left. The size correction (after Kumagai and Oba) uses a static permittivity of 8.2 to 9.1 by axis. Of three sites it is on the one that is lowest at a charge of 0, by 0.01 and 0.02 eV in PBEsol. Its other charges were started only there, and on another site its levels may differ.", "Aligned by the mean electrostatic potential, HSE06's valence-band top lies 0.92 eV below r²SCAN's, and its conduction-band bottom 0.36 eV above r²SCAN's, whose gap is 1.54 eV with the supercell's settings. Unless it is said below, a deep level stays put while those edges move, so its depth changes by that edge's shift.", "The defect is neutral at every Fermi level, with no level in the gap.", "At a charge of 0, it has 4 O at 1.97 Å, where Zn had 4 O at 1.97 Å.", "These energies put the crystal 12 meV per atom above its competing phases of other formulas, which is within the functional's error, so it is taken as level with them, which narrows the chemical potentials' range or fixes them.", "With the Fermi level at the valence-band top, the formation energy is 1.93 eV at a charge of +2. By these runs that charge is never stable, and in a larger cell the defect may not keep it."]}, "run_times": {"this_property": ["Our DFT code, r²SCAN single point (16 atoms, 60 k-points): 10 s on 4 vCPUs (Intel Xeon 6975P-C).", "Our DFT code, HSE06 single point (16 atoms, 60 k-points): 25 s on 16 vCPUs (AMD EPYC).", "Our DFT code, r²SCAN single point with band energies (16 atoms, 150 k-points, bands at 4 k-points): 10 s on 4 vCPUs (AMD EPYC).", "Our DFT code, r²SCAN DFPT Γ-point phonons, permittivity and Born charges with their ground state (16 atoms, 150 k-points, further k-points of its own for the field's response): 1.8 min on 16 vCPUs (Intel Xeon).", "pydefect, finite-size charge corrections, 14 runs: 2 to 3 s each on 4 vCPUs (AMD EPYC), summing to 32 s.", "Its runs, timed or not, include those on the perfect crystal, and any on an element, but not those behind its hull of competing phases."]}}